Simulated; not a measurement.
{"formula": "LaCuPF", "space_group": "P4/nmm", "property": "band gap", "method": {"name": "HSE06, without phonons or spin–orbit coupling", "program": "dft", "known_error": "In our tests HSE06 closed several narrow gaps, of up to 0.3 eV, and an optical one of 0.75 eV. A zero can also be false where the real crystal has a lower symmetry."}, "notes": ["The calculation keeps the crystal's symmetry, so it could miss a gap that needs orbitals or charges to order, or atoms to pair.", "The remaining notes are on the crystal's structure and ground state.", "r²SCAN puts Cu's and Ag's filled d levels too high, so such a compound's gap is typically 0.6 to 1.1 eV too narrow, and can close."], "structure": {"origin_choice": 2, "cell": {"a": 3.923, "c": 8.569}, "sites": [["La", "2c", 0.25, 0.25, 0.3076], ["Cu", "2a", 0.75, 0.25, 0], ["P", "2c", 0.25, 0.25, 0.8374], ["F", "2b", 0.75, 0.25, 0.5]], "relaxed_in": "r²SCAN", "starting_structure": "a calculated one from the Alexandria database"}, "values": {"band_gap_eV": 0.0}, "ground_state": {"method": "r²SCAN", "program": "dft", "energy_above_hull_meV_per_atom": 0, "band_gap_eV": 0.0, "magnetic_order": "none"}, "notes_on_the_results": {"notes": ["The valence and conduction bands overlap, by at least 0.04 eV."]}, "run_times": {"this_property": ["HSE06 single point with band energies (8 atoms, 128 k-points, bands at 3 k-points): 79 s on 16 vCPUs (AMD EPYC).", "HSE06 single point (8 atoms, 128 k-points): 30 s on 16 vCPUs (AMD EPYC).", "Together these used 29 vCPU-minutes."]}}